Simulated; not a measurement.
{"formula": "Ge11Si18As3", "space_group": "P1", "property": "vacancy", "of": {"defect": "Si vacancy", "site": ["Si", "1a", 0.3894, 0.4486, 0.1783], "ends_as": "As on Si's site beside a vacancy of As", "charge": 0}, "method": {"name": "r²SCAN supercell, relaxed in a fixed cell", "program": "dft", "known_error": "In 25 pure metals the vacancy's energy was 0.3 eV from the measured one on average and up to 1.1 eV off; no alloy or metallic compound was checked, and of magnetic compounds only two oxides, whose O vacancies were 0.3 and 0.9 eV too high."}, "notes": ["It is in a supercell of 64 atoms that repeats every 11.1 Å.", "Its cell was run without spin, so no moment was looked for.", "An element's sites are numbered in the order in which the structure lists them."], "structure": {"cell": {"a": 6.782, "b": 10.354, "c": 10.507, "alpha": 99.62, "beta": 103.78, "gamma": 101.62}, "sites": [["Ge", "1a", 0, 0, 0], ["Ge", "1a", -0.0027, 0.2534, 0.749], ["Ge", "1a", -0.0005, 0.6239, 0.8757], ["Ge", "1a", 0.3708, 0.5566, 0.5585], ["Ge", "1a", 0.3818, 0.0739, 0.054], ["Ge", "1a", 0.3807, 0.3176, 0.8161], ["Ge", "1a", 0.5011, 0.7502, 0.7556], ["Ge", "1a", 0.8527, 0.0557, 0.5627], ["Ge", "1a", 0.8748, 0.1917, 0.9375], ["Ge", "1a", 0.8898, 0.9359, 0.1939], ["Ge", "1a", 0.9008, 0.3194, 0.308], ["Si", "1a", -0.0077, 0.8709, 0.6268], ["Si", "1a", -0.0013, 0.7425, 0.2554], ["Si", "1a", 0.0201, 0.3816, 0.1241], ["Si", "1a", 0.3626, 0.9316, 0.6905], ["Si", "1a", 0.3663, 0.8069, 0.321], ["Si", "1a", 0.3787, 0.6856, 0.9374], ["Si", "1a", 0.3894, 0.4486, 0.1783], ["Si", "1a", 0.4776, 0.9869, 0.5115], ["Si", "1a", 0.4998, 0.1243, 0.8683], ["Si", "1a", 0.4957, 0.3704, 0.6292], ["Si", "1a", 0.5018, 0.6239, 0.3748], ["Si", "1a", 0.5131, 0.5087, 0.0036], ["Si", "1a", 0.8671, 0.436, 0.6803], ["Si", "1a", 0.8731, 0.6863, 0.4384], ["Si", "1a", 0.8766, 0.8118, 0.8106], ["Si", "1a", 0.8821, 0.5627, 0.0646], ["Si", "1a", 0.9824, 0.1221, 0.3848], ["Si", "1a", 0.9942, 0.5018, 0.5018], ["As", "1a", 0.3499, 0.1709, 0.4544], ["As", "1a", 0.4969, 0.8759, 0.1325], ["As", "1a", 0.5182, 0.2666, 0.2459]], "relaxed_in": "r²SCAN", "starting_structure": "a calculated one from the Open Quantum Materials Database"}, "values": {"formation_energy_with_its_atom_put_in_its_element_eV": -0.87, "the_same_with_no_atom_moved_eV": 2.36, "element_as": "Si (space group Fd-3m)", "change_of_net_moment_muB": null}, "ground_state": {"method": "r²SCAN", "program": "dft", "energy_above_hull_meV_per_atom": 87, "magnetic_order": "none"}, "notes_on_the_results": {"notes": ["Of the sites that DFT relaxed, the cheapest is Si7. Since its energy is below zero, the perfect crystal would give up some Si to the element.", "Relaxing moves the nearest atoms: 3 Si by 0.02 Å inwards on average; 1 As by 2.12 Å inwards. One As atom moves into the empty site and leaves its own, so the defect is an antisite beside a vacancy of As. The distances that shorten by 0.4 Å or more, to under 3.6 Å, are 3 As–Si from 3.81 to 2.41 Å, 1 Ge–Ge from 3.95 to 3.15 Å and 1 As–Ge from 4.23 to 3.44 Å.", "A learned potential (PET-OMat) gave DFT its first guesses, and found no other low minimum by pushing the atoms around this vacancy. From the undistorted crystal, DFT reached the same energy. Also relaxed: Si9, 0.16 eV higher (its largest move is Ge's 2.10 Å and its shortest new contact is Ge–Ge at 2.44 Å); Si18, 0.22 eV higher (its largest move is Ge's 2.35 Å and its shortest new contact is Ge–Si at 2.41 Å); Si15, 0.24 eV higher (its largest move is Ge's 2.30 Å and its shortest new contact is Ge–Si at 2.42 Å); Si17, 1.03 eV higher; Si14 from the undistorted crystal, 3.03 eV higher. That comparison is only on the relaxation's coarser k-points. Si11 and Si3 don't count, since on relaxing a neighbour moves into the vacancy. Si5, Si1, Si4 and Si16 don't count, since in that potential a neighbour moves into the vacancy. Further sites were relaxed only with that potential, which puts Si2, Si8, Si10 and 3 more higher, though it can misrank them."]}, "run_times": {"this_property": ["The learned potential PET-OMat, relaxations of a supercell with a vacancy (63 atoms, 18 defect positions): 3.0 min on 16 vCPUs (AMD EPYC).", "r²SCAN relaxation in a fixed cell, 17 runs (12 k-points): from 59 s (64 atoms, 7 steps) to 4.8 min (63 atoms, 22 steps) on 16 vCPUs (Intel Xeon), summing to 39 min.", "r²SCAN single point, 11 runs: from 26 s (63 atoms, 12 k-points) to 6.3 min (32 atoms, 300 k-points) on 16 vCPUs (Intel Xeon), summing to 17 min.", "Together these used 16 vCPU-hours.", "Its runs, timed or not, include those on the perfect crystal, but not any shared ones behind its element's energy."]}}